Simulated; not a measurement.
{"formula": "HfNbC2", "space_group": "R-3m", "property": "surface energy and work function", "of": {"face": "(0 0 0 1)", "termination": "half a plane of Nb, with C at 1.28 Å beneath it as cut"}, "method": {"name": "r²SCAN on a slab", "program": "dft", "known_error": "In our r²SCAN tests, work functions were 0.2 eV too low on average and up to 0.7 (37 faces of 16 crystals), and five elements' mean surface energies within 21% of measurement; compounds' are untested."}, "notes": ["The surface stress is rough: in our test on one face of a metal, it went from 0.8 to 1.9 N/m with the mesh and the thickness.", "The cut leaves half of one plane on each side, and a face that ends in a whole plane can have very different values.", "The cut breaks 33.5 Hf–Nb (3.22 Å), 33.5 Nb–C (2.26 Å) and 22.3 Nb–Nb (3.22 Å) bonds per nm², for the two new faces together.", "The slab is bare and stoichiometric. A learned potential (PET-OMat) chose its cut and starting positions, from which r²SCAN relaxed it. A reconstruction may have been missed, and no other thickness was tried.", "The values leave out spin–orbit coupling."], "structure": {"cell": {"a": 3.218, "c": 15.81}, "sites": [["Hf", "3a", 0, 0, 0], ["Nb", "3b", 0, 0, 0.5], ["C", "6c", 0, 0, 0.2477]], "relaxed_in": "r²SCAN", "starting_structure": "a calculated one from the Materials Project", "slab": {"atoms": 24, "thickness_A": 15.8, "surface_cell": {"a": 3.22, "b": 5.57, "gamma": 90.0}}}, "values": {"surface_energy_J_per_m2": 3.91, "work_function_eV": 3.04, "tensile_surface_stress_averaged_over_directions_N_per_m": -1.5, "outer_atoms_move_out_from_slab_middle_A": {"Nb": -0.29}}, "ground_state": {"method": "r²SCAN", "program": "dft", "energy_above_hull_meV_per_atom": 0, "magnetic_order": "none"}, "notes_on_the_results": {"notes": ["Another cut of this face gives 3.99 J/m²."]}, "run_times": {"this_property": ["The learned potential PET-OMat, first guess at the structure, which DFT may not use (4 atoms): 9 s on 4 vCPUs (Intel Xeon).", "The learned potential PET-OMat, screening and relaxations of candidate slabs, 3 runs (at most 112 atoms): from 29 s (1 face) to 81 s (13 faces) on 16 vCPUs, summing to 2.3 min.", "r²SCAN relaxation in a fixed cell (28 atoms, 72 k-points, cell with vacuum, 6 steps): 54 s on 4 vCPUs (AMD EPYC 9R05).", "r²SCAN single point, 2 runs: 52 s (4 atoms, 4,437 k-points) and 84 s (28 atoms, 153 k-points, cell with vacuum) on 4 vCPUs (Intel Xeon 6975P-C).", "r²SCAN relaxation in a fixed cell, 5 runs (cell with vacuum): from 26 s (24 atoms, 84 k-points, 4 steps) to 93 s (48 atoms, 42 k-points, 6 steps) on 16 vCPUs (AMD EPYC), summing to 4.6 min.", "r²SCAN single point, 7 runs: from 25 s (8 atoms, 2,160 k-points) to 94 s (48 atoms, 90 k-points, cell with vacuum) on 16 vCPUs (AMD EPYC), summing to 6.0 min.", "r²SCAN single point (4 atoms, 4,080 k-points): 65 s on 4 vCPUs (AMD EPYC).", "Together these used 3.7 vCPU-hours.", "These runs were for 6 cuts of its faces together."]}}